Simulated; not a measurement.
{"formula": "CaIrAuGa2", "space_group": "P4/nmm", "property": "Bader charges", "method": {"name": "r²SCAN, with Bader's analysis of the density", "program": "our DFT code", "known_error": "In our tests on over 100 crystals, our DFT code's and VASP's mean charges of an element differed by 0.01 e in the median, and by about 0.3 e at most, in perchlorates, where our DFT code's match a calculation with all the electrons."}, "notes": ["Sites are numbered by element in the order of the structure's list, and are given only where an element's atoms differ by 0.05 e or more.", "A Bader charge is not an oxidation state: in a salt it's usually smaller, and in an alloy it also counts how the atoms share the space.", "Our own script averages the atoms' charges, and gives any maximum of the density on a bond between two like atoms of a non-metal or metalloid to those atoms.", "Electrons between the atoms, as in an electride, count as an atom's unless the density has a maximum there.", "The values leave out spin–orbit coupling."], "values": {"mean_charges_e": {"Ca": 1.47, "Ir": -1.5, "Au": -0.83, "Ga": 0.43}, "charges_of_unlike_sites_e": {"Ga1": 0.46, "Ga2": 0.4}, "mean_basin_volumes_Å3": {"Ca": 13.9, "Ir": 27.5, "Au": 24.7, "Ga": 15.2}}, "structure": {"origin_choice": 2, "cell": {"a": 4.354, "c": 10.176}, "sites": [["Ca", "2c", 0.25, 0.25, 0.2584], ["Ir", "2c", 0.25, 0.25, 0.6233], ["Au", "2a", 0.75, 0.25, 0], ["Ga", "2b", 0.75, 0.25, 0.5], ["Ga", "2c", 0.25, 0.25, 0.8597]], "relaxed_in": "r²SCAN", "starting_structure": "a calculated one from the Open Quantum Materials Database"}, "ground_state": {"method": "r²SCAN", "program": "our DFT code", "energy_above_hull_meV_per_atom": 44, "magnetic_order": "none"}, "run_times": {"this_property": ["Our DFT code, r²SCAN single point with Bader charges (10 atoms, 486 k-points): 27 s on 4 vCPUs (AMD EPYC)."]}}